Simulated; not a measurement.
{"material": "amorphous Ge₄₂Te₅₈", "nominal_atomic_percent": {"Ge": 42.0, "Te": 58.0}, "how_its_cells_were_made": "A learned potential (a NEP) cooled 6 melts of about 100 atoms (starting temperature 1200 K) at 0.7 to 6.3 K/ps, under 0.3 GPa, and another, PET-MAD, annealed them. VASP, in r²SCAN+rVV10 without spin, then relaxed each glass's atoms and volume at 0 K. The melts were cooled under a load, which was chosen to bring six trial glasses near their measured densities. So fast a quench leaves more disorder than a real glass has, and the composition may really crystallise or unmix.", "cell": "Number 4 of 6. One cell's values scatter about the glass's.", "atoms_in_the_cell": {"Ge": 42, "Te": 58}, "structure": {"method": "A learned potential's quench, last relaxed in r²SCAN+rVV10 by our DFT code.", "cubic_cell_side_angstrom": 14.519, "positions_angstrom": {"Ge": [[6.42, 11.51, 2.14], [5.98, 8.94, 13.72], [9.13, 11.22, 13.78], [3.28, 3.65, 10.46], [5.27, 2.16, 13.79], [2.41, 13.75, 14.37], [11.77, 9.1, 7.51], [10.6, 12.77, 2.74], [6.27, 5.58, 5.31], [2.59, 12.21, 6.69], [0.81, 8.07, 2.82], [11.89, 3.74, 12.02], [5.84, 12.49, 13.28], [13.91, 0.62, 1.54], [7.26, 2.95, 2.59], [9.01, 12.71, 9.93], [12.11, 4.74, 14.33], [4.69, 3.11, 2.75], [11.3, 5.84, 5.76], [7.1, 14.01, 4.51], [7.53, 6.09, 0.58], [12.47, 3.49, 8.21], [2.76, 0.5, 4.02], [5.76, 0.65, 9.61], [13.46, 11.44, 1.21], [3.85, 5.96, 13.04], [8.01, 0.0, 6.81], [8.26, 8.73, 7.28], [2.89, 8.53, 7.16], [5.81, 5.91, 11.46], [13.41, 13.73, 12.36], [6.41, 10.51, 6.12], [2.02, 14.11, 10.44], [14.49, 6.21, 12.25], [0.35, 5.8, 5.76], [12.86, 11.96, 9.2], [13.91, 12.4, 4.77], [1.07, 10.17, 6.81], [3.56, 8.1, 4.81], [13.29, 2.8, 4.46], [5.58, 6.56, 9.07], [9.13, 2.0, 9.48]], "Te": [[14.12, 8.56, 5.23], [3.08, 12.01, 9.24], [12.89, 5.45, 3.63], [4.72, 6.97, 0.74], [11.71, 2.62, 1.27], [14.3, 3.97, 10.83], [14.49, 5.67, 0.28], [9.93, 4.35, 10.39], [2.17, 7.56, 11.78], [12.26, 14.45, 4.13], [0.05, 9.85, 13.97], [2.67, 10.0, 3.34], [8.34, 5.09, 3.68], [8.32, 0.44, 11.41], [7.84, 3.4, 0.06], [14.34, 9.78, 9.15], [4.57, 12.57, 4.99], [11.65, 8.54, 14.06], [4.56, 0.64, 1.58], [13.91, 14.38, 9.64], [11.91, 10.35, 2.95], [11.69, 11.83, 6.85], [8.4, 11.61, 4.42], [10.48, 0.28, 8.01], [10.01, 8.14, 5.29], [3.09, 1.46, 8.86], [7.94, 9.44, 1.05], [11.76, 13.18, 0.24], [7.93, 6.93, 12.47], [11.48, 11.76, 11.38], [6.02, 3.34, 11.1], [4.92, 9.05, 8.76], [1.13, 11.95, 12.51], [3.94, 4.9, 7.82], [2.92, 3.52, 13.56], [12.65, 6.22, 8.01], [9.77, 9.23, 9.39], [0.27, 3.13, 6.7], [12.21, 7.43, 11.59], [0.6, 1.18, 13.58], [4.34, 14.45, 12.31], [0.99, 2.43, 2.87], [0.93, 12.83, 2.22], [7.3, 11.05, 11.62], [2.45, 5.92, 3.85], [6.12, 8.19, 4.4], [1.0, 14.2, 6.15], [11.16, 1.46, 13.08], [7.76, 6.08, 7.65], [10.4, 6.4, 0.88], [8.91, 1.02, 3.27], [4.51, 2.14, 5.24], [7.09, 2.34, 7.76], [6.6, 12.86, 8.32], [7.71, 13.36, 0.42], [4.21, 11.04, 0.16], [10.57, 3.38, 6.18], [1.64, 6.47, 8.19]]}}, "density": {"method": "The volume that VASP's r²SCAN+rVV10 gave after the learned potential's quench.", "known_error": "It was about 4% under the measured density in 32 chalcogenide glasses and films.", "g_per_cm3": 5.67}, "thermal_conductivity": {"method": "Calculated by the harmonic theory of Allen and Feldman, in r²SCAN+rVV10 without spin, by our plane-wave PAW DFT code. That relaxed the cell's atoms again at its volume, to 0.003 eV/Å, and found its force constants by perturbation theory, at 300 eV and Γ. They were interpolated to 4×4×4 wavevectors. The long-ranged forces of the Born charges are left out in this cell, where the filled and empty levels at that k-point, which may be a defect's, lie within 0.5 eV, and the levels there are smeared by 0.05 eV. A mode's diffusivity sums its couplings to the others by the heat flux, and we gave that sum's delta function a Gaussian's standard deviation of 0.31 meV, which is four spacings of the lower half of the modes. The modes have Bose–Einstein statistics, and the structure is frozen at every temperature. Anharmonicity, the long free paths of sound waves, any electrons' heat and a film's interfaces are left out.", "known_error": "It usually reads low, and it failed its check on changes. For about 35 chalcogenide glasses and films at room temperature, it gave a median of about 0.75 of the measured value, and 0.6 to 1.15 for eight in ten. Most bulk selenides read about 0.7, as did Ge₂Sb₂Te₅, the best-measured film, while one laboratory's films and two Te-rich glasses mostly read high. It followed the changes among bulk Ge–Ga–Se glasses, but among like tellurides it did worse than assuming none. Other temperatures are unchecked, and many such glasses soften or crystallise below 600 K.", "cautions": ["Some of these results are doubtful; see the notes after them."], "at_300_k_w_per_m_k": 0.173, "along_x_y_and_z_at_300_k_w_per_m_k": [0.175, 0.179, 0.164], "by_temperature_w_per_m_k": {"100 K": 0.161, "150 K": 0.168, "200 K": 0.171, "250 K": 0.172, "300 K": 0.173, "400 K": 0.173, "500 K": 0.174, "600 K": 0.174}, "notes_on_the_results": {"cautions": ["In this cell, some interpolated modes away from Γ are imaginary, and are left out."]}}, "notes_on_the_results": {"remarks": ["3 of the 6 melts showed Bragg peaks at first, and ended amorphous only when cooled again, faster."]}, "run_times": ["r²SCAN+rVV10 relaxation, perturbation theory and Allen–Feldman sums in our DFT code (100 atoms): 1,143 s on 16 vCPUs (AMD EPYC)."]}